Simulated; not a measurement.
{"formula": "Mn2PtN", "space_group": "Pmmn", "property": "Bader charges", "method": {"name": "r²SCAN, with Bader's analysis of the density", "program": "our DFT code", "known_error": "In our tests on over 100 crystals, our DFT code's and VASP's mean charges of an element differed by 0.01 e in the median, and by about 0.3 e at most, in perchlorates, where our DFT code's match a calculation with all the electrons."}, "notes": ["Sites are numbered by element in the order of the structure's list, and are given only where an element's atoms differ by 0.05 e or more.", "A Bader charge is not an oxidation state: in a salt it's usually smaller, and in an alloy it also counts how the atoms share the space.", "Our own script averages the atoms' charges, and gives any maximum of the density on a bond between two like atoms of a non-metal or metalloid to those atoms.", "Electrons between the atoms, as in an electride, count as an atom's unless the density has a maximum there.", "The values leave out spin–orbit coupling.", "The remaining notes are on the crystal's structure and ground state.", "r²SCAN can give a metal moments that are too large, or that the real one lacks, and can choose the wrong order.", "r²SCAN's large moments on Mn made several metals' volumes over 5% too large in our tests."], "caution": "The crystal's structure or ground state is in some doubt; see the notes after the results.", "values": {"mean_charges_e": {"Mn": 1.17, "Pt": -0.77, "N": -1.56}, "charges_of_unlike_sites_e": {"Mn1": 1.22, "Mn2": 1.11}, "mean_basin_volumes_Å3": {"Mn": 9.5, "Pt": 19.3, "N": 10.1}}, "structure": {"origin_choice": 2, "cell": {"a": 2.867, "b": 4.029, "c": 8.396}, "sites": [["Mn", "2a", 0.25, 0.25, 0.0859], ["Mn", "2a", 0.25, 0.25, 0.7301], ["Pt", "2a", 0.25, 0.25, 0.4076], ["N", "2b", 0.25, 0.75, 0.089]], "relaxed_in": "r²SCAN", "starting_structure": "a calculated one from the Alexandria database"}, "ground_state": {"method": "r²SCAN", "program": "our DFT code", "energy_above_hull_meV_per_atom": 110, "magnetic_order": "antiferromagnetic"}, "notes_on_the_results": {"notes": ["The remaining notes are on the crystal's structure and ground state.", "In its magnetic order, a distortion strains the crystal by up to 1.7% and shifts atoms by up to 0.02 Å, which is averaged out in the structure that is given."]}, "run_times": {"this_property": ["Our DFT code, r²SCAN single point with Bader charges (16 atoms, 420 k-points, spin-polarised): 73 s on 16 vCPUs (AMD EPYC)."]}}